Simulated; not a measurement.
{"material": "Cu₂Sb", "family": "compounds of solder joints and wire bonds", "design": {"compound": "Cu2Sb", "pad": "Cu", "solder": "Sb"}, "formula": "Cu2Sb", "started_from": "a measured structure of the plain compound (Zeitschrift für Kristallographie 171, 23, 1985; Crystallography Open Database 9008317)", "space_group_of_that_start": "P4/nmm", "method": "r²SCAN, at 0 K, with the cell and atoms relaxed and without spin–orbit coupling", "check_against_measurements": {"summary": "For plain compounds the change of volume passed its check against diffraction, where differences between two missed by 1.6 percentage points (root mean square, 106 crystals), or 2.1 for those of Fe and Co (19). Differences in the heat missed calorimetry's by 11 kJ for each mole of atoms on 44 crystals, and by 9 on 8 of Fe and Co. Young's modulus was compared with measurements on 15, one of them calculated in another structure, while Fe₃Al, tried later, gave no value. The energy above rivals is unchecked.", "properties": {"change of volume": {"bar": "met", "least_change_taken_as_resolved": "2.2 percentage points"}, "heat of reaction": {"bar": "missed, with an error in a change of 11 kJ for each mole of atoms, against a bar of 8 and 27 for predicting no change", "least_change_taken_as_resolved": "11.1 kJ/mol of atoms"}, "Young's modulus": {"bar": "missed, with an error in a ratio of a factor of 1.33, against a bar of 1.22 and 1.58 for predicting no change", "least_change_taken_as_resolved": "34%"}}}, "warnings": "The compound is in the lowest of the ordered structures that were tried, which isn't always the one that is known, and it may form only when hot or under pressure. Most measured compounds of Cu, Ni, Fe and Co give out more heat than is calculated, so a positive heat needn't mean that one doesn't form. The rivals are the elements and a list of binary compounds, calculated in the same way, with no solid solutions or ternary compounds. Phonons aren't tested.", "volume_change_on_forming_from_the_solid_elements_percent": -11.05, "heat_of_formation_kJ_per_mole_of_atoms": 2.86, "energy_above_its_rivals_kJ_per_mole_of_atoms": 2.86, "rivals_lowest_mixture_by_shares_of_the_atoms": {"Cu": 0.667, "Sb": 0.333}, "largest_move_of_an_atom_on_relaxing_angstrom": 0.03, "largest_strain_of_the_cells_shape_percent": 0.7, "passes_the_test_of_stability": true, "test_of_stability": "On relaxing, no atom moves by over 0.6 Å and the cell's shape strains by at most 12%. The crystal also lies at most 5 kJ for each mole of atoms above its rivals, or, if the compound without additives already lies above its own rivals, at most 5 kJ more than that.", "volume_cubic_angstrom_per_atom": 16.154, "density_g_per_cm3": 8.527, "structure_before_relaxing": {"cell_angstrom": [[4.001, 0.0, 0.0], [0.0, 4.001, 0.0], [0.0, 0.0, 6.104]], "symbols": ["Cu", "Cu", "Cu", "Cu", "Sb", "Sb"], "fractional_positions": [[0.0, 0.0, 0.0], [0.5, 0.5, 0.0], [0.5, 0.0, 0.27], [0.0, 0.5, 0.73], [0.5, 0.0, 0.7], [0.0, 0.5, 0.3]]}, "structure_after_relaxing": {"cell_angstrom": [[4.0036, 0.0, 0.0], [-0.0, 4.0036, 0.0], [0.0, 0.0, 6.0468]], "symbols": ["Cu", "Cu", "Cu", "Cu", "Sb", "Sb"], "fractional_positions": [[0.0, 0.0, 0.0], [0.5, 0.5, 0.0], [0.5, 0.0, 0.26536], [0.0, 0.5, 0.73464], [0.5, 0.0, 0.70229], [-0.0, 0.5, 0.29771]]}, "hill_moduli_GPa": {"young": 107.8, "bulk": 101.8, "shear": 40.7}, "elastic_constants_in_the_relaxed_structures_axes_GPa": [[154.1, 57.9, 80.7, 0.0, -0.0, 0.0], [57.9, 154.1, 80.7, 0.0, -0.0, 0.0], [80.7, 80.7, 178.0, 0.0, -0.0, 0.0], [0.0, 0.0, 0.0, 44.7, -0.0, 0.0], [-0.0, -0.0, -0.0, -0.0, 44.7, -0.0], [0.0, 0.0, 0.0, 0.0, -0.0, 29.0]], "elasticity": "Voigt order xx, yy, zz, yz, xz, xy, with engineering shears, from stresses under strains of about 1% with the atoms relaxed. The moduli are Hill's means for random grains.", "run_times": ["r²SCAN relaxation of the cell, 2 runs (6 atoms): 80 to 173 s each on 4 vCPUs (Intel Xeon).", "r²SCAN relaxation in a strained cell, 4 runs (6 atoms): 32 to 198 s each on 16 vCPUs (AMD EPYC, Intel Xeon).", "r²SCAN relaxation in a strained cell, 2 runs (6 atoms): 109 to 163 s each on 4 vCPUs (Intel Xeon).", "r²SCAN bands in the DFT code (6 atoms): 24 s on 16 vCPUs (Intel Xeon)."]}